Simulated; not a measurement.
{"formula": "Sr6Pd5O15", "space_group": "C2", "property": "refractive index and optical absorption", "method": {"name": "r²SCAN by independent particles, moved to HSE06's gap, without excitons, local fields, phonons or spin–orbit coupling", "program": "dft", "known_error": "In our tests on 54 crystals with direct gaps over 1.2 eV, it missed the refractive index measured below the gap by 3% on average, while Abbe numbers were about a quarter too high, and absorption near the edge was often only half the measured."}, "notes": ["If this gap lies between the filled and the empty d levels of Pd, excitations within that shell can absorb light far below it.", "The onsets share the error of HSE06's gap. We have no test on such crystals, and in our tests on nine compounds of Pd, Pt or Ir without moments, none an oxide, fluoride or chloride, HSE06 missed the measured gap by 0.3 eV on average, either way.", "Coordinates of k are in the reciprocal axes of the conventional cell.", "The remaining notes are on the crystal's structure and ground state.", "In our tests on compounds of Rh, Ir, Pd, Pt or Au with oxygen or a halogen, the gap in r²SCAN was typically 30 to 50% narrower than HSE06's, which may itself be too wide."], "caution": "Some of these results are doubtful; see the notes after them.", "values": {"refractive_index_at_long_wavelengths": 2.31, "electronic_permittivity": 5.35, "refractive_index_at_589_nm": 2.46, "refractive_index_at_589_nm_by_polarisation": {"at 39° from c": 2.35, "along b": 2.38, "at 30° from a": 2.65}, "birefringence_at_long_wavelengths": 0.247, "birefringence_at_589_nm": 0.301, "abbe_number": null, "onset_of_direct_absorption_at_1_per_μm_eV": 2.64, "onset_above_band_gap_eV": 0.09, "onset_of_direct_absorption_at_10_per_μm_eV": 3.23, "direct_absorption_at_589_nm_per_μm": 0, "efficiency_of_an_ideal_solar_cell_0.5_μm_thick_by_direct_absorption_percent": 9.6}, "structure": {"cell": {"a": 10.645, "b": 9.627, "c": 7.097, "beta": 98.26}, "sites": [["Sr", "2a", 0, 0, 0], ["Sr", "2b", 0, 0.8209, 0.5], ["Sr", "4c", 0.1719, 0.3314, 0.8392], ["Sr", "4c", 0.1874, 0.4801, 0.3458], ["Pd", "2a", 0, 0.5992, 0], ["Pd", "4c", 0.0963, 0.1616, 0.403], ["Pd", "4c", 0.2065, 0.6687, 0.7898], ["O", "2b", 0, 0.3206, 0.5], ["O", "4c", 0.0328, 0.5903, 0.7254], ["O", "4c", 0.0791, 0.0869, 0.6609], ["O", "4c", 0.1119, 0.2435, 0.1483], ["O", "4c", 0.1395, 0.8477, 0.8505], ["O", "4c", 0.1875, 0.9988, 0.3027], ["O", "4c", 0.1918, 0.5991, 0.0462], ["O", "4c", 0.2275, 0.7345, 0.5205]], "relaxed_in": "r²SCAN", "starting_structure": "a guess, made by putting other elements into another crystal's structure, and relaxing or resizing it with learned potentials"}, "ground_state": {"method": "r²SCAN", "program": "dft", "energy_above_hull_meV_per_atom": 10, "magnetic_order": "none"}, "notes_on_the_results": {"notes": ["Every transition is moved up by 1.29 eV, which makes the least direct gap 2.55 eV, as in HSE06. That is also its band gap.", "The transition across r²SCAN's least direct gap, at a point near k = (0, 0, 0.2), is forbidden or nearly so: its Kane energy 2|p|²/m is under 0.01 eV. The first transition at that point whose mean Kane energy is 1 eV or more lies 2.44 eV higher.", "The polarisations' onsets lie close together: their spread, from where one reaches 1 per μm to where all do, is 0.07 eV.", "Up to 10 eV, the mean ε₂, smoothed by 0.1 eV, has a peak of 8.7 at 5.2 eV.", "The mean index rises by 0.1747 from 656 to 486 nm, for an Abbe number of 8.4, which doesn't count, since the crystal absorbs at or near those wavelengths.", "Sunlight (AM1.5G) offers 5.6 mA/cm² above the band gap of 2.55 eV, of which a film 500 nm thick on a mirror, with no reflection at its front, absorbs 4.7. With only the radiative loss of a perfect absorber with that gap, a film's efficiency would be 9.6%. That is as uncertain as the absorption near the edge.", "The shift exceeds the gap that it corrects, so the strength of the absorption near the edge is uncertain."]}, "run_times": {"this_property": ["HSE06 single point with band energies (26 atoms, 50 k-points, bands at 5 k-points): 2.2 min on 16 vCPUs (AMD EPYC).", "r²SCAN single point with independent-particle optics, 2 runs (26 atoms, 48 k-points): 88 s (1 k-point for the optics, 89 empty bands) and 43 min (133 empty bands, k·p interpolation between the k-points) on 4 vCPUs (AMD EPYC).", "Together these used 3.6 vCPU-hours."]}}